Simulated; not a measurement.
{"formula": "InW4Se8", "space_group": "F-43m", "property": "electric field gradients and quadrupole couplings", "method": {"name": "r²SCAN", "program": "dft", "known_error": "In our tests on 74 crystals, none a known magnet or with a U, 83 quadrupole couplings lay typically 10% from the measured ones, but small ones can be far off, and in four salts with nearly degenerate d orbitals Fe's Mössbauer splittings were mostly 1.6 to 3 times too large."}, "notes": ["The gradients are for atoms at rest. Vzz is the tensor's principal value of largest size. A coupling is the size of eQVzz/h, for the isotope's tabulated quadrupole moment Q (Stone, IAEA, INDC(NDS)-0833, 2021). A site's number counts its element's sites in the structure's order.", "Spin–orbit coupling is left out, which can move the gradients at and beside In and W. In our tests it moved some heavy elements' by next to nothing, and Bi's in Bi₂Se₃ by over half.", "We haven't compared a gradient at W with measurement, so the known error doesn't cover it.", "The remaining notes are on the crystal's structure and ground state.", "With spin–orbit coupling a gap in r²SCAN is usually too narrow, so it needn't be nearer the real one than the gap without.", "r²SCAN can choose the wrong magnetic order, or give one to a crystal that really has none."], "caution": "The crystal's structure or ground state is in some doubt; see the notes after the results.", "values": {"sites": {"In": {"Vzz_1e21_V_per_m2": 1.94, "asymmetry": 0.0, "isotope": "115In", "quadrupole_coupling_size_MHz": 36.2, "highest_NQR_line_MHz": 6.04}, "W": {"Vzz_1e21_V_per_m2": 4.02, "asymmetry": 0.71}, "Se1": {"Vzz_1e21_V_per_m2": 7.47, "asymmetry": 0.02, "Vzz_axis": "along ⟨111⟩ (towards a neighbouring In)"}, "Se2": {"Vzz_1e21_V_per_m2": -6.12, "asymmetry": 0.06}}}, "structure": {"cell": {"a": 10.37}, "sites": [["In", "4a", 0, 0, 0], ["W", "16e", 0.4015, 0.4015, 0.4015], ["Se", "16e", 0.1413, 0.1413, 0.1413], ["Se", "16e", 0.6349, 0.6349, 0.6349]], "relaxed_in": "r²SCAN", "starting_structure": "a guess, made by putting other elements into a known structure and scaling its cell"}, "ground_state": {"method": "r²SCAN", "program": "dft", "energy_above_hull_meV_per_atom": 100, "magnetic_order": "ferromagnetic", "kind_of_order_is_decided_in_this_method": false}, "notes_on_the_results": {"notes": ["By Löwdin's projections, Se1's p orbital along the axis of Vzz holds 1.42 electrons, and the two across it 1.56 each on average; Se2's p orbital along the axis of Vzz holds 1.45 electrons, and the two across it 1.41 each on average. These counts move charge from anions to cations, so they compare only between sites with like neighbours, and to about 0.03 electron. In our tests an imbalance of under 0.2 electron followed the gradient poorly.", "The gradients are those of the magnetic state, whose order, uneven filling of the orbitals or slight distortion can give a site a gradient or an asymmetry that the structure's symmetry forbids. Where it makes a site's atoms differ, the largest is given. Vzz runs from +6.54 to +7.47 at Se1, from −6.12 to −4.78 at Se2 and from +1.69 to +4.02 at W. An NQR line leaves out the hyperfine field of that order, which would split it.", "The remaining notes are on the crystal's structure and ground state.", "The magnetic order is undecided, since the lowest states are too close to rank with confidence.", "A distortion to a lower symmetry strains the crystal by up to 1.4% and shifts atoms by up to 0.07 Å, which is averaged out in the structure that is given.", "In r²SCAN, a gap as narrow as this crystal's is often half the real one, or less."]}, "run_times": {"this_property": ["r²SCAN single point with electric field gradients (13 atoms, 5×5×5 k-mesh, spin-polarised): 83 s on 4 vCPUs (Intel Xeon).", "r²SCAN single point (13 atoms, 5×5×5 k-mesh, spin-polarised): 2.5 min on 4 vCPUs (Intel Xeon).", "Together these used 15 vCPU-minutes."]}}